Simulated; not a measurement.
{"series": "Crystals of Zn with 1 ligand bound by 1 N, 2 ligands bound by 2 O", "what_changes": "the ligands, or the crystal's form", "about": "These values are gathered from the members' own records, and the series may have further members that aren't given here. A pair of members is compared in the methods that have both. The methods disagree on it if two put it in opposite orders, each by more than any stated margin, and it's otherwise too close to tell if one is within that margin. Signs are counted likewise. A percentage is null where the mean size is within the margin. Agreement between methods doesn't show that they're right.", "quantities": [{"quantity": "the static energy of sublimation, in kJ/mol", "methods_and_checks": ["Plane-wave PAW DFT in VASP 6.6.1, at 520 eV, without spin–orbit coupling. rev-vdW-DF2 relaxed the crystal, with its cell and in its starting symmetry unless a mode at Γ proved clearly unstable, and the free molecule. r²SCAN-D4, r²SCAN+rVV10 and, in all but the dearest crystals, PBE0-D4 are single points on those structures. The compound is taken to stay this crystal and to evaporate whole: melting, other crystal forms, the loss of a ligand and decomposition weren't calculated, so a value doesn't show that it can be sublimed. In a check against measurements, rev-vdW-DF2 met our marks for enthalpies and temperatures, but missed our mark for changes between like compounds. They're mostly halides, carbonyls, cyclopentadienyls and β-diketonates, with no amide or alkoxide. Some vibrations, single points and gases' shapes were redone after its first scores. On 69 measured crystals the enthalpy's mean error was 13% in rev-vdW-DF2, 13% in r²SCAN-D4, 19% in r²SCAN+rVV10 and 11% in PBE0-D4, with biases of +8%, +3%, +17% and +3%. Part of that is the measurements', as two of one compound differ by 13% on average, in the 39 that have several. In rev-vdW-DF2 the change between 92 like pairs was off by 14 kJ/mol (81% of its mean size), with the right sign in 40 of the 53 changes of 10 kJ/mol or more. On 29, the kelvins at which a measured pressure is reached were off by 8%, 12%, 8% and 12%, in that order of methods, and the pressures by a mean 1.0, 1.6, 1.0 and 1.7 powers of ten. For the 16 metal-organics, hypothetical packings included, log10 of the calculated pressure over the measured one averaged +1.2, +1.9, +0.1 and +2.4, and 9 M(acac)3's entropies of sublimation were 12 to 20% too high, which r²SCAN+rVV10's high enthalpies offset. Hypothetical packings were off by 24% in 25 enthalpies and 15% in 6 temperatures, in rev-vdW-DF2. The worst temperature, ZrBr4's, was off by -44%."], "members": [{"member": "Zn(acac)2(py) (acac is CC(=O)C=C(C)[O-]; py is c1ccncc1) in P2_1/c, COD 2230430", "rev-vdW-DF2": 157.6, "r²SCAN-D4": 152.9, "r²SCAN+rVV10": 169.5, "PBE0-D4": 143.1}, {"member": "Zn(C7H10N2)(acac)2 (C7H10N2 is CN(C)c1ccncc1; acac is CC(=O)C=C(C)[O-]) in Fdd2, COD 7114841", "rev-vdW-DF2": 195.5, "r²SCAN-D4": 187.7, "r²SCAN+rVV10": 207.3, "PBE0-D4": 176.5}, {"member": "Zn(C9H12N2)(acac)2 (C9H12N2 is c1cc(N2CCCC2)ccn1; acac is CC(=O)C=C(C)[O-]) in Fdd2, COD 4517357", "rev-vdW-DF2": 202.4, "r²SCAN-D4": 193.7, "r²SCAN+rVV10": 215.9, "PBE0-D4": 180.4}], "agreement": {"margin": 2.0, "all methods": {"on_each_member's_sign": {"agree": 3, "disagree": 0}, "on_each_pair's_order": {"agree": 3, "disagree": 0}}, "r²SCAN-D4 against rev-vdW-DF2": {"on_each_member's_sign": {"agree": 3, "disagree": 0}, "on_each_pair's_order": {"agree": 3, "disagree": 0}, "mean_difference": -7.07, "mean_absolute_difference_as_percent_of_the_mean_size": 3.8, "mean_absolute_difference_in_changes_between_members_as_percent_of_their_mean_size": 8.9}, "r²SCAN+rVV10 against rev-vdW-DF2": {"on_each_member's_sign": {"agree": 3, "disagree": 0}, "on_each_pair's_order": {"agree": 3, "disagree": 0}, "mean_difference": 12.4, "mean_absolute_difference_as_percent_of_the_mean_size": 6.7, "mean_absolute_difference_in_changes_between_members_as_percent_of_their_mean_size": 3.8}, "PBE0-D4 against rev-vdW-DF2": {"on_each_member's_sign": {"agree": 3, "disagree": 0}, "on_each_pair's_order": {"agree": 3, "disagree": 0}, "mean_difference": -18.5, "mean_absolute_difference_as_percent_of_the_mean_size": 10.0, "mean_absolute_difference_in_changes_between_members_as_percent_of_their_mean_size": 16.7}}}]}